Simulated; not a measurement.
{"formula": "MgMn2B6", "space_group": "Immm", "property": "Bader charges", "method": {"name": "r²SCAN, with Bader's analysis of the density", "program": "our DFT code", "known_error": "In our tests on over 100 crystals, our DFT code's and VASP's mean charges of an element differed by 0.01 e in the median, and by about 0.3 e at most, in perchlorates, where our DFT code's match a calculation with all the electrons."}, "notes": ["A Bader charge is not an oxidation state: in a salt it's usually smaller, and in an alloy it also counts how the atoms share the space.", "Our own script averages the atoms' charges, and gives any maximum of the density on a bond between two like atoms of a non-metal or metalloid to those atoms.", "Electrons between the atoms, as in an electride, count as an atom's unless the density has a maximum there.", "The remaining notes are on the crystal's structure and ground state.", "r²SCAN can give a metal moments that are too large, or that the real one lacks, and can choose the wrong order."], "structure": {"cell": {"a": 2.998, "b": 6.515, "c": 8.163}, "sites": [["Mg", "2a", 0, 0, 0], ["Mn", "4j", 0.5, 0, 0.3404], ["B", "4h", 0, 0.14, 0.5], ["B", "8l", 0, 0.2367, 0.3047]], "relaxed_in": "r²SCAN", "starting_structure": "a calculated one from the Alexandria database"}, "values": {"mean_charges_e": {"Mg": 1.7, "Mn": 0.75, "B": -0.54}, "mean_basin_volumes_Å3": {"Mg": 5.8, "Mn": 9.1, "B": 9.3}}, "ground_state": {"method": "r²SCAN", "program": "our DFT code", "energy_above_hull_meV_per_atom": 71, "magnetic_order": "antiferromagnetic"}, "run_times": {"this_property": ["Our DFT code, r²SCAN single point with Bader charges (18 atoms, 560 k-points, spin-polarised): 25 s on 16 vCPUs (AMD EPYC)."]}}